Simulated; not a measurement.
{"formula": "ScPt3", "space_group": "Pm-3m", "property": "magnetic order and moments", "units": {"net spin moment": "μB per formula unit"}, "notes": ["The measured volume is a single paper's, mostly at room temperature, and other papers' can differ from it by 1 or 2%.", "A ground state's magnetic order is among collinear orders.", "A ground state's net spin moment is of the spins alone.", "A hybrid's magnetic order is among a few collinear orders from r²SCAN's search.", "The starting structure is a measured one from the Crystallography Open Database, with 4 atoms in the primitive cell.", "Each ground state has the lowest of a few collinear magnetic orders, which needn't be the real crystal's.", "A method without structure_from relaxed the crystal itself. Its time sums all of its runs on this crystal, with any search of magnetic orders. A method with structure_from starts from that ground state, whose runs its time leaves out, and so does one with relaxed_again_from, which then relaxes the crystal by its own method. Runs on elements and free atoms, which many crystals share, are mostly left out too. Machines differ, so like runs' times can differ severalfold. K-points are counted before symmetry."], "calculated": {"the local density approximation": [{"method": "LDA", "program": "our DFT code", "values": {"magnetic order": "none", "net spin moment": 0.0}, "volume_above_measured_percent": -2.4, "vCPU_hours": 0.054, "longest_run": "Our DFT code, LDA single point (4 atoms, 128 k-points, spin-polarised): 11 s on 4 vCPUs (Intel Xeon)"}], "GGAs": [{"method": "AM05", "program": "VASP 6.6.1", "values": {"magnetic order": "none", "net spin moment": 0.0}, "volume_above_measured_percent": -0.7}, {"method": "BLYP", "program": "our DFT code", "values": {"magnetic order": "none", "net spin moment": 0.0}, "volume_above_measured_percent": 9.8, "vCPU_hours": 0.12, "longest_run": "Our DFT code, BLYP relaxation (4 atoms, 686 k-points, 5 steps): 14 s on 4 vCPUs (Intel Xeon)"}, {"method": "PBE", "program": "VASP 6.6.1", "values": {"magnetic order": "none", "net spin moment": 0.0}, "volume_above_measured_percent": 4.0}, {"method": "PBE", "program": "our DFT code", "values": {"magnetic order": "none", "net spin moment": 0.0}, "volume_above_measured_percent": 3.9, "vCPU_hours": 0.07, "longest_run": "Our DFT code, PBE relaxation (4 atoms, 3,456 k-points, 4 steps): 27 s on 4 vCPUs (Intel Xeon)"}, {"method": "PBEsol", "program": "our DFT code", "values": {"magnetic order": "none", "net spin moment": 0.0}, "volume_above_measured_percent": -0.2, "vCPU_hours": 0.07, "longest_run": "Our DFT code, PBEsol relaxation (4 atoms, 3,456 k-points, 5 steps): 27 s on 4 vCPUs (Intel Xeon)"}, {"method": "PBEsol", "program": "VASP 6.6.1", "values": {"magnetic order": "none", "net spin moment": 0.0}, "volume_above_measured_percent": -0.2}, {"method": "revPBE", "program": "our DFT code", "values": {"magnetic order": "none", "net spin moment": 0.0}, "volume_above_measured_percent": 5.5, "vCPU_hours": 0.059, "longest_run": "Our DFT code, revPBE single point (4 atoms, 128 k-points, spin-polarised): 12 s on 4 vCPUs (Intel Xeon)"}, {"method": "RPBE", "program": "our DFT code", "values": {"magnetic order": "none", "net spin moment": 0.0}, "volume_above_measured_percent": 6.1, "vCPU_hours": 0.052, "longest_run": "Our DFT code, RPBE relaxation (4 atoms, 686 k-points, 5 steps): 13 s on 4 vCPUs (Intel Xeon)"}], "GGAs with dispersion forces": [{"method": "BEEF-vdW", "program": "VASP 6.6.1", "values": {"magnetic order": "none", "net spin moment": 0.0}, "volume_above_measured_percent": 5.7}, {"method": "optB86b-vdW", "program": "VASP 6.6.1", "values": {"magnetic order": "none", "net spin moment": 0.0}, "volume_above_measured_percent": 1.9}, {"method": "optB88-vdW", "program": "VASP 6.6.1", "values": {"magnetic order": "none", "net spin moment": 0.0}, "volume_above_measured_percent": 4.1}, {"method": "PBE+D3", "program": "our DFT code", "values": {"magnetic order": "none", "net spin moment": 0.0}, "volume_above_measured_percent": 0.3, "vCPU_hours": 0.04, "longest_run": "Our DFT code, PBE+D3 relaxation (4 atoms, 3,456 k-points, 5 steps): 11 s on 4 vCPUs (AMD EPYC)"}, {"method": "rev-vdW-DF2", "program": "VASP 6.6.1", "values": {"magnetic order": "none", "net spin moment": 0.0}, "volume_above_measured_percent": 2.1}, {"method": "revPBE+D3", "program": "our DFT code", "values": {"magnetic order": "none", "net spin moment": 0.0}, "volume_above_measured_percent": -1.5, "vCPU_hours": 0.068, "longest_run": "Our DFT code, revPBE+D3 relaxation (4 atoms, 3,456 k-points, 5 steps): 27 s on 4 vCPUs (Intel Xeon)"}, {"method": "rVV10", "program": "VASP 6.6.1", "values": {"magnetic order": "none", "net spin moment": 0.0}, "volume_above_measured_percent": 7.1}, {"method": "vdW-DF-cx", "program": "VASP 6.6.1", "values": {"magnetic order": "none", "net spin moment": 0.0}, "volume_above_measured_percent": 0.4}, {"method": "vdW-DF2", "program": "VASP 6.6.1", "values": {"magnetic order": "none", "net spin moment": 0.0}, "volume_above_measured_percent": 14.0}, {"method": "vdW-DF3-opt2", "program": "VASP 6.6.1", "values": {"magnetic order": "none", "net spin moment": 0.0}, "volume_above_measured_percent": 1.8}], "meta-GGAs": [{"method": "LAK", "program": "VASP 6.6.1", "qualified_as": {"magnetic order": "undecided"}, "values": {"magnetic order": "ferromagnetic", "net spin moment": 0.23}, "volume_above_measured_percent": 5.9}, {"method": "MS2", "program": "VASP 6.6.1", "values": {"magnetic order": "none", "net spin moment": 0.0}, "volume_above_measured_percent": -0.2}, {"method": "revTPSS", "program": "VASP 6.6.1", "values": {"magnetic order": "none", "net spin moment": 0.0}, "volume_above_measured_percent": 0.1}, {"method": "r²SCAN", "program": "our DFT code", "values": {"magnetic order": "none", "net spin moment": 0.0}, "volume_above_measured_percent": 1.8, "vCPU_hours": 0.093, "longest_run": "Our DFT code, r²SCAN relaxation (4 atoms, 3,456 k-points, 5 steps): 29 s on 4 vCPUs (Intel Xeon)"}, {"method": "r²SCAN", "program": "VASP 6.6.1", "values": {"magnetic order": "none", "net spin moment": 0.0}, "volume_above_measured_percent": 1.8}, {"method": "r²SCAN", "program": "ABINIT 10.8.3", "values": {"magnetic order": "none", "net spin moment": 0.0}, "volume_above_measured_percent": 2.4}, {"method": "r²SCAN+D3", "program": "our DFT code", "values": {"magnetic order": "none", "net spin moment": 0.0}, "volume_above_measured_percent": 0.2, "vCPU_hours": 0.04, "longest_run": "Our DFT code, r²SCAN+D3 relaxation (4 atoms, 3,456 k-points, 4 steps): 8 s on 4 vCPUs (AMD EPYC)"}, {"method": "r²SCAN+D4", "program": "our DFT code", "values": {"magnetic order": "none", "net spin moment": 0.0}, "volume_above_measured_percent": 0.9, "vCPU_hours": 0.05, "longest_run": "Our DFT code, r²SCAN+D4 single point (4 atoms, 500 k-points, spin-polarised, light settings): 12 s on 4 vCPUs (Intel Xeon)"}, {"method": "r²SCAN+rVV10", "program": "our DFT code", "values": {"magnetic order": "none", "net spin moment": 0.0}, "volume_above_measured_percent": 0.7, "vCPU_hours": 0.069, "longest_run": "Our DFT code, r²SCAN+rVV10 relaxation (4 atoms, 3,456 k-points, 5 steps): 7 s on 16 vCPUs (Intel Xeon)"}, {"method": "SCAN", "program": "VASP 6.6.1", "values": {"magnetic order": "none", "net spin moment": 0.0}, "volume_above_measured_percent": -0.9}], "hybrid functionals": [{"method": "B3LYP", "program": "our DFT code", "qualified_as": {"magnetic order": "with moments that are too faint to trust"}, "values": {"magnetic order": "ferromagnetic", "net spin moment": 0.26}, "volume_above_measured_percent": 6.2, "vCPU_hours": 3.4, "longest_run": "Our DFT code, B3LYP relaxation (4 atoms, 500 k-points, spin-polarised, 5 steps): 5.1 min on 16 vCPUs (Intel Xeon)"}, {"method": "HSE06", "program": "our DFT code", "qualified_as": {"magnetic order": "with moments that are too faint to trust"}, "values": {"magnetic order": "ferromagnetic", "net spin moment": 0.29}, "volume_above_measured_percent": 1.2, "vCPU_hours": 2.8, "longest_run": "Our DFT code, HSE06 relaxation (4 atoms, 500 k-points, spin-polarised, 4 steps): 6.2 min on 16 vCPUs (Intel Xeon)"}, {"method": "HSE06", "program": "VASP 6.6.1", "values": {"magnetic order": "none", "net spin moment": 0.0}, "volume_above_measured_percent": 1.1}, {"method": "HSE06+D3", "program": "our DFT code", "qualified_as": {"magnetic order": "with moments that are too faint to trust"}, "values": {"magnetic order": "ferromagnetic", "net spin moment": 0.27}, "volume_above_measured_percent": -3.2, "vCPU_hours": 2.0, "longest_run": "Our DFT code, HSE06+D3 relaxation (4 atoms, 500 k-points, spin-polarised, 5 steps): 3.5 min on 16 vCPUs (AMD EPYC)"}, {"method": "HSEsol", "program": "our DFT code", "qualified_as": {"magnetic order": "with moments that are too faint to trust"}, "values": {"magnetic order": "ferromagnetic", "net spin moment": 0.28}, "volume_above_measured_percent": -1.3, "vCPU_hours": 2.4, "longest_run": "Our DFT code, HSEsol relaxation (4 atoms, 500 k-points, spin-polarised, 5 steps): 3.8 min on 16 vCPUs (Intel Xeon)"}, {"method": "PBE0", "program": "our DFT code", "qualified_as": {"magnetic order": "with moments that are too faint to trust"}, "values": {"magnetic order": "ferromagnetic", "net spin moment": 0.25}, "volume_above_measured_percent": 1.3, "vCPU_hours": 2.4, "longest_run": "Our DFT code, PBE0 relaxation (4 atoms, 500 k-points, spin-polarised, 4 steps): 3.3 min on 16 vCPUs (AMD EPYC)"}, {"method": "r²SCAN0", "program": "our DFT code", "qualified_as": {"magnetic order": "its energy against the other sort of order wasn't established"}, "values": {"magnetic order": "ferromagnetic", "net spin moment": 0.39}, "volume_above_measured_percent": 0.1, "vCPU_hours": 4.3, "longest_run": "Our DFT code, r²SCAN0 relaxation (4 atoms, 500 k-points, spin-polarised, 5 steps): 6.8 min on 16 vCPUs (Intel Xeon)"}, {"method": "r²SCANh", "program": "our DFT code", "qualified_as": {"magnetic order": "with moments that are too faint to trust"}, "values": {"magnetic order": "ferromagnetic", "net spin moment": 0.3}, "volume_above_measured_percent": 1.1, "vCPU_hours": 1.5, "longest_run": "Our DFT code, r²SCANh relaxation (4 atoms, 500 k-points, spin-polarised, 4 steps): 2.2 min on 16 vCPUs (AMD EPYC)"}]}, "without_a_value": [{"methods": ["r²SCAN-L in VASP"], "why": "Our set-up doesn't run it."}, {"methods": ["OFR2 in VASP"], "why": "Our set-up doesn't run it."}]}